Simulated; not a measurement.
{"material": "amorphous Co₃₈Fe₃₈B₂₄", "nominal_atomic_percent": {"B": 24.0, "Co": 38.0, "Fe": 38.0}, "how_its_cells_were_made": "The learned potential PET-OMat-S 1.0 cooled 4 melts of about 100 atoms (starting temperature 2500 to 2800 K) at 69 to 76 K/ps, with its pressure corrected to DFT's, to 45% of their starting temperature, and then to 300 K in a few ps. VASP, in r²SCAN at one k-point, with collinear spin from a ferromagnetic start, then relaxed each glass's atoms and volume at 0 K. So fast a quench leaves more disorder than a real glass has, and the composition may really crystallise or unmix.", "cell": "Number 2 of 4. One cell's values scatter about the glass's.", "atoms_in_the_cell": {"B": 24, "Co": 38, "Fe": 38}, "structure": {"method": "A learned potential's quench, relaxed in r²SCAN by VASP.", "cubic_cell_side_angstrom": 9.963, "positions_angstrom": {"B": [[1.29, 8.21, 9.56], [3.89, 4.76, 3.44], [5.9, 0.52, 4.37], [8.49, 8.55, 7.55], [0.42, 8.12, 1.13], [0.48, 4.86, 0.36], [9.87, 4.55, 3.39], [8.02, 5.2, 8.27], [3.16, 0.85, 7.28], [1.85, 2.25, 2.02], [2.07, 0.5, 2.67], [1.19, 2.55, 5.42], [7.36, 9.28, 0.6], [6.09, 5.44, 1.56], [2.82, 3.13, 0.8], [5.91, 3.78, 6.4], [9.79, 1.13, 9.5], [5.59, 6.71, 5.75], [4.27, 9.28, 0.91], [4.12, 8.11, 3.22], [3.94, 3.34, 4.38], [8.82, 1.39, 2.97], [7.52, 1.82, 7.29], [4.83, 1.89, 4.24]], "Co": [[8.15, 3.26, 3.92], [7.74, 5.22, 2.73], [1.62, 4.32, 1.97], [0.69, 2.48, 7.4], [6.3, 5.62, 7.24], [2.53, 9.05, 4.31], [6.6, 2.18, 5.4], [5.27, 1.86, 7.46], [3.85, 6.41, 7.5], [2.86, 8.71, 7.04], [7.83, 9.94, 4.14], [0.48, 2.62, 3.51], [2.45, 8.74, 1.7], [3.77, 7.4, 5.26], [6.61, 1.66, 2.88], [4.44, 4.98, 5.5], [0.92, 2.77, 0.04], [3.2, 2.63, 6.2], [4.06, 2.65, 2.39], [7.42, 7.23, 8.6], [2.52, 4.66, 9.45], [0.49, 0.74, 1.47], [3.35, 8.02, 9.34], [9.51, 6.3, 4.46], [9.07, 1.66, 5.51], [0.01, 4.22, 5.51], [7.45, 7.54, 6.0], [1.49, 6.84, 5.75], [9.18, 9.11, 9.63], [5.36, 8.25, 7.28], [0.58, 8.45, 7.58], [4.34, 0.3, 5.72], [4.5, 7.2, 1.4], [4.09, 4.9, 1.45], [7.79, 7.5, 3.6], [1.7, 6.55, 8.25], [0.39, 0.27, 3.92], [0.03, 4.54, 8.36]], "Fe": [[9.6, 6.73, 9.49], [4.23, 0.24, 2.98], [5.81, 3.89, 3.5], [5.74, 8.41, 9.72], [8.11, 3.73, 6.73], [1.95, 6.55, 0.85], [7.29, 7.16, 1.2], [2.62, 1.69, 4.15], [6.14, 8.99, 2.33], [1.64, 0.24, 8.92], [7.02, 0.34, 8.72], [2.73, 6.49, 3.25], [8.11, 1.2, 0.95], [6.59, 3.38, 1.15], [6.52, 3.53, 8.57], [5.45, 6.37, 3.46], [5.62, 0.97, 0.8], [5.36, 5.77, 9.5], [9.3, 6.35, 6.92], [2.78, 2.42, 8.54], [4.63, 3.0, 9.86], [3.04, 1.02, 0.78], [7.19, 5.24, 5.07], [7.0, 9.94, 6.36], [4.32, 4.17, 7.75], [8.8, 9.08, 2.16], [8.03, 5.05, 0.29], [1.5, 0.52, 6.09], [9.25, 0.54, 7.57], [9.18, 3.34, 1.64], [2.01, 4.61, 6.87], [9.46, 8.75, 5.52], [0.7, 7.94, 3.23], [4.31, 0.16, 8.77], [5.71, 8.5, 4.66], [8.56, 2.65, 9.02], [9.74, 6.11, 1.95], [2.06, 4.36, 4.38]]}}, "density": {"method": "The volume that VASP's r²SCAN gave after the learned potential's quench.", "known_error": "Against 31 measured amorphous metals it was 3% high on average, and its root-mean-square error in a change was 9%.", "g_per_cm3": 7.76}}